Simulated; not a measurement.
{"fragment": "Al(CH3)", "formula": "AlCH3", "face": "NiAl(110)", "about": "Part of a network of reactions for the thermal atomic layer deposition of NiAl on itself. The slab was cut from the crystal at rev-vdW-DF2's lattice (a = 2.881 Å), and is 6.2 Å thick, with its lowest 50% of atoms held and Al and Ni outermost. In rev-vdW-DF2 it had the lowest surface energy of 8 endings of 5 low-index faces that aren't polar, each in its smallest cell, at chemical potentials midway between those of the film's equilibria with its two neighbouring solids. In rev-vdW-DF2's tests of this slab with Cl, CO and an adatom, a finer k-mesh than the energies' moved an energy of adsorption by up to 0.02 eV (1.2%), a wider cell (where the site was the same) by 0.01 eV (1.1%), and more held layers by 0.04 eV (2.9%), where the percentages are of those energies' mean size.", "method": "Plane-wave PAW DFT. rev-vdW-DF2 made the structures and vibrations, from starts that learned potentials proposed, and r²SCAN+rVV10, optB88-vdW and RPBE are single points on those structures. optB88-vdW is close kin to rev-vdW-DF2, so their agreement shows little, and RPBE has no dispersion, so it binds large fragments too weakly. A star marks what is adsorbed. Each fragment is alone in its cell on a clean face, where a film that grows is crowded and rough. Energies are electronic, with no zero-point energy unless they say so. The slab is Al32Ni32, with its lowest 32 atoms held, in a cell of 0.94 nm² by 25 Å, with a dipole correction. Its k-mesh is 2×2 shifted for structures and 3×3 for energies, which are extrapolated from a Gaussian smearing of 0.2 eV. Each energy had a search for lower electronic states. rev-vdW-DF2's also tested for a magnet, and the other methods have spin only where it found one. Free molecules and solids were relaxed in rev-vdW-DF2 too, in cells and meshes of their own, and each method has one cutoff for them and the slab. Atoms count as bonded within 1.22 times the sum of their covalent radii plus 0.1 Å, and hollows of different stacking aren't told apart. Wavenumbers are with the slab held still, so by the reduced mass the stretch of a bond to one of its atoms is too low, by up to about half where that atom is much the lighter.", "search": "The learned potential PET-MAD relaxed 40 starts, which were made by docking it at random sites. It then tried 16 changes to the lowest. Another learned potential relaxed 96 more starts. DFT relaxed 2 of the proposed structures.", "known_errors": ["Against 9 binding energies of H, O and small molecules on Ru, Rh and Ir, derived from measurements, the mean absolute error was 0.33 eV (29% of the mean size) in rev-vdW-DF2, 0.49 (43%) in r²SCAN+rVV10, 0.33 (29%) in optB88-vdW and 0.29 (25%) in RPBE. In rev-vdW-DF2, all of them were too strong. RPBE's error is mostly that of NH₃ and two alkanes, which it binds too weakly or not at all. In rev-vdW-DF2, 7 differences between them of over 0.2 eV (0.61 on average) were 25% off, and 100% had the right sign. So rev-vdW-DF2 missed our pass mark (0.2 eV and 25%, with differences under 50% off and 85% right in sign). Trends between faces are barely tested. No measured case had a halogen, a precursor or a large ligand, or was on Mo or a compound.", "In all 26 whole reactions that were checked against tabulated enthalpies (of metal halides, carbonyls and RuO₄), all four methods put the way from the gaseous precursor to the film too far uphill, by a mean 1.6 to 1.9 eV a molecule (47% to 57% of the mean size). Their spread doesn't show this error, and how it's shared among the steps is unknown.", "A random 75 early fragments were searched again, about three times as hard and from another seed. In rev-vdW-DF2 that found a state over 0.1 eV lower (3% of a mean formation energy) in 6 of them, by at most 0.8 eV. The larger ones among them had had about 50 to 65 starts on PET-MAD, where later ones have 112."], "formation_energy_eV": {"reaction": "Al(solid) + CH4(g) → Al(CH3)* + 0.5 H2(g)", "rev-vdW-DF2": -0.31, "r²SCAN+rVV10": -0.39, "optB88-vdW": -0.39, "RPBE": -0.04, "range": "0.35 eV, 124% of their mean size (0.08 eV without RPBE)", "signs": "agree"}, "in_rev-vdW-DF2": {"bonded": "Al to 2 Al and 2 Ni", "bonds_to_the_slab_Å": {"Al1–Ni(s)": [2.37, 2.37], "Al1–Al(s)": [2.8, 2.81]}, "own_bonds_Å": {"Al1–C2": 1.96, "C2–H3": 1.1, "C2–H4": 1.1, "C2–H5": 1.1}, "bader_charge_e": 0.85, "bader_charges_e": {"Al1": 1.54, "C2": -0.74, "H3": 0.01, "H4": 0.01, "H5": 0.02}, "work_function_eV": {"clean": 4.89, "with_it": 4.53}, "d_band_centre_of_the_bonded_atoms_when_clean_eV": -1.53, "largest_move_of_a_slab_atom_Å": 0.1, "wavenumbers_cm-1": "48 67 79 147 149 235 621 632 644 1167 1393 1394 2937 3015 3020", "poses_and_their_eV_above_it_on_the_structures_mesh": [["Al to 2 Al and 2 Ni", 0.0], ["no bond to the slab", 2.73]], "structure_Å": "Al1 0.00 0.00 1.79; C2 0.00 0.01 3.75; H3 0.97 -0.34 4.14; H4 -0.18 1.02 4.13; H5 -0.79 -0.66 4.14; Al(s) -1.73 1.22 -0.04; Al(s) 1.73 -1.23 -0.04; Ni(s) 0.82 1.15 -0.11; Ni(s) -0.81 -1.16 -0.11"}, "run_times": ["a search for a fragment's poses with the learned potential PET-MAD (69 atoms): 110 s on 16 vCPUs (AMD EPYC).", "relaxations with a learned potential, and not DFT (69 atoms): 14 s on one shared H100.", "rev-vdW-DF2 relaxation of a slab, 3 runs (64 to 69 atoms): 23 to 141 s each on 16 vCPUs (AMD EPYC).", "rev-vdW-DF2 single point on a slab, with a search for lower electronic states, 3 runs (64 to 69 atoms): 12 to 166 s each on 16 vCPUs (AMD EPYC).", "r²SCAN+rVV10 single point on a slab, with a search for lower electronic states, 2 runs (64 to 69 atoms): 68 to 74 s each on 16 vCPUs (AMD EPYC).", "optB88-vdW single point on a slab, with a search for lower electronic states, 2 runs (64 to 69 atoms): 25 to 28 s each on 16 vCPUs (AMD EPYC).", "RPBE single point on a slab, with a search for lower electronic states, 2 runs (64 to 69 atoms): 17 to 24 s each on 16 vCPUs (AMD EPYC).", "rev-vdW-DF2 force constants of an adsorbate by finite differences in the DFT code (69 atoms): 214 s on 16 vCPUs (AMD EPYC)."]}